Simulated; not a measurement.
{"formula": "Pr2Bi", "space_group": "I4/mmm", "property": "optical response and colour of a metal", "method": {"name": "r²SCAN+rVV10", "program": "our DFT code", "known_error": "In our tests on 21 metals, its reflectance near 633 nm missed the measured one by 4 percentage points in the median, but by 19 to 28 in copper, TiN and AuAl₂, and in an earlier test by 38 in VN."}, "notes": ["The spectrum is that of independent particles, without local fields or spin–orbit coupling. The free electrons' damping isn't calculated, but taken as 0.1 eV. The transitions between bands are smeared by 0.1 eV, and their lifetimes, which would smooth peaks and dips, are left out.", "A reflectance is a flat surface's at normal incidence, and the colour is that of its mirror reflection in daylight. They and ε are means over polarisations. The film is free-standing and has that mean ε, and the sunlight is AM1.5G. The sphere is far smaller than the wavelength, and a value for a range is a mean over photon energy. The dip is the lowest clear local minimum from 390 to 750 nm, and its place is only rough.", "These are the figures of the magnetic order that is given, and can change much with that order. The plasma energy and colour can be far off if the moments are false. The 4f electrons of Pr are held in the core, so every transition from or to them is missing.", "The lowest plasmon is taken as the first energy at which ε₁ rises through zero with an ε₂ under 2, or under 5 if that zero is sharp. The strongest peak of energy loss can lie far higher. Over 8 eV ε₁ often grazes zero, so the plasmon can be many eV wide, and another zero could have counted. Its energy hasn't been tested against measurement.", "The remaining notes are on the crystal's structure and ground state.", "Pr is calculated as trivalent, with its 4f electrons held in the core, so their moment and levels are left out. Its PAW file is pslibrary's, regenerated with an added f projector that was set by agreement with VASP.", "The ground state's values with spin–orbit coupling are our DFT code's without it, plus the changes that VASP finds in r²SCAN, since our DFT code can't add it with our PAW files that hold 4f electrons in the core."], "caution": "The crystal's structure or ground state is in some doubt; see the notes after the results.", "structure": {"cell": {"a": 4.632, "c": 18.217}, "sites": [["Pr", "4c", 0, 0.5, 0], ["Pr", "4e", 0, 0, 0.18], ["Bi", "4e", 0, 0, 0.3619]], "relaxed_in": "r²SCAN+rVV10", "starting_structure": "a calculated one from the Materials Project"}, "values": {"unscreened_plasma_energy_of_free_electrons_eV": 2.96, "least_unscreened_plasma_energy_over_polarisations_eV": 1.89, "polarisation_of_plasmon_and_onset": "across c", "lowest_plasmon_eV": 12.76, "interband_onset_eV": null, "reflectance_percent": {"450 nm": 41, "550 nm": 44, "633 nm": 40, "650 nm": 39}, "permittivity_at_633_nm": {"ε1": 7.4, "ε2": 12}, "dip_in_reflectance": {"wavelength_nm": 660, "reflectance_percent": 39}, "interband_ε2": {"0.5 eV": 35, "0.75 eV": 24, "1 eV": 23, "1.25 eV": 17, "1.5 eV": 15, "2 eV": 13, "3 eV": 11, "5 eV": 12}, "colour_CIELAB": {"L*": 72, "a*": -3, "b*": 2, "C*": 4}, "sunlight_absorbed_by_an_opaque_piece_percent": 52, "daylight_through_a_10_nm_film_percent": 31, "width_of_hyperbolic_range_eV": 0.0, "absorption_of_a_small_sphere_in_water_um2_per_um3": {"400 to 700 nm": 16, "700 to 1350 nm": 7.6}, "mean_interband_ε2_from_800_to_2500_nm": 22}, "ground_state": {"method": "r²SCAN+rVV10", "program": "our DFT code", "energy_above_hull_meV_per_atom": 0, "magnetic_order_without_4f_moments": "ferromagnetic", "kind_of_order_is_decided_in_this_method": false}, "notes_on_the_results": {"notes": ["The free electrons' plasma energy is 2.96 eV (3.4 across c and 1.9 along c). The plasmon is given for light polarised across c, where the crystal conducts best. That polarisation's ε₁ first rises through zero at 1.72 eV, but with an ε₂ of 10 that is too damped to count as a plasmon. The lowest zero that is sharp, or has little loss, is the plasmon at 12.76 eV.", "Up to 8 eV, the mean ε₂ of the transitions between bands has a local peak of 15 at 2.3 eV. For light polarised across c, the ε₂ of the transitions between bands is already over 1 at 0.3 eV, the lowest energy that is looked at, so no onset is given. A clear window, in which it stays under 1 just above the plasmon, is looked for only where the plasmon lies under 5 eV.", "At 633 nm, depending on the polarisation, it reflects 38% across c and 45% along c, a contrast of 6 points by the unrounded values.", "Between 0.5 and 5 eV, a small sphere of it in water absorbs with its most prominent peak at 1.73 eV, where its cross-section for each volume is 13 μm² per μm³ and ε is 0.20 + 10i for the polarisation that absorbs most. By 5 eV that cross-section has risen further, to 45. The sphere's plasmon needs ε₁ near −3.5 and a small ε₂.", "From 0.52 eV to 1.72 eV, ε₁ is negative for one polarisation and positive for another, and that is the widest of several such stretches. But to count as hyperbolic it has to be larger in size than ε₂ in both, and no such range is 0.05 eV wide. Within that stretch it comes nearest at 0.69 eV, where ε is −15 + 35i across c and 7.1 + 16i along c.", "The remaining notes are on the crystal's structure and ground state.", "The magnetic order is undecided, since the lowest states are too close to rank with confidence. DFT often gives a metal weak moments, outside its 4f shells, that the real one lacks, so this one's may not be real."]}, "run_times": {"this_property": ["Our DFT code, r²SCAN+rVV10 single point with independent-particle optics (6 atoms, 512 k-points, 73 empty bands, spin-polarised): 4.7 min on 16 vCPUs (Intel Xeon)."]}}